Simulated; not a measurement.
{"formula": "CuVO4", "space_group": "Imma", "property": "dielectric response", "method": {"name": "r²SCAN perturbation theory for the field, and r²SCAN+rVV10 finite displacements for the vibrations, at 0 K", "program": "dft", "known_error": "In our tests against measurements, in r²SCAN, electronic permittivities over 5, in transition metals' compounds, were typically 16% too high (12 crystals)."}, "notes": ["In our tests on crystals that have gaps under 1.5 eV and no Pb or Bi, the electronic permittivity was up to 40% off.", "Our six compounds of Cu had electronic permittivities 15 to 38% too high.", "The indices and the reflectance, at normal incidence, hold well below the gap and above the vibrations, and the polarisability is by Clausius and Mossotti's relation. A single permittivity is a mean over directions, and the single index and the reflectance follow from the mean electronic permittivity. The principal indices are listed lowest first, and the birefringence is their spread.", "Tensors have x along a and y in the plane of a and b, and a Born tensor is that of the atom at its site's listed position, with a row for each direction of the field. An element's sites are numbered in the structure's order.", "The listed frequencies are harmonic, at Γ and transverse, with each degenerate set given once. Stability away from Γ wasn't calculated."], "caution": "Some of these results are doubtful; see the notes after them.", "values": {"static_permittivity": null, "electronic_permittivity": 8.82, "ionic_permittivity": null, "refractive_index": 2.97, "principal_refractive_indices": [1.949, 3.317, 3.415], "birefringence": 1.466, "reflectance_below_the_gap": 0.246, "electronic_polarisability_Å3_per_formula_unit": 11.0, "static_permittivity_tensor": null, "electronic_permittivity_tensor": [[11.7, 0, 0], [0, 11.0, 0], [0, 0, 3.8]], "born_charges_e": [{"site": "Cu", "mean": 2.24, "tensor": [[3.8, 0, -0.51], [0, 1.17, 0], [-0.24, 0, 1.74]]}, {"site": "V", "mean": 5.94, "tensor": [[8.05, 0, 0], [0, 7.94, 0], [0, 0, 1.84]]}, {"site": "O1", "mean": -1.83, "tensor": [[-1.76, 0, 0], [0, -3.08, 0.75], [0, 0.22, -0.64]]}, {"site": "O2", "mean": -2.26, "tensor": [[-4.16, 0, 0.7], [0, -1.47, 0], [0.19, 0, -1.15]]}], "infrared_active_frequencies_cm-1": [34, 160, 167, 188, 202, 291, 306, 331, 396, 467, 657, 698, 704, 755, 909], "permittivity_that_each_adds": null, "other_optical_frequencies_cm-1": [79, 186, 218, 237, 258, 277, 283, 332, 361, 422, 443, 524, 546, 598, 618, 728, 850, 895], "highest_polar_longitudinal_frequency_cm-1": 921}, "structure": {"cell": {"a": 5.588, "b": 6.104, "c": 7.448}, "sites": [["Cu", "4c", 0.25, 0.25, 0.25], ["V", "4e", 0, 0.25, 0.711], ["O", "8h", 0, 0.057, 0.2327], ["O", "8i", 0.2406, 0.25, 0.5796]], "relaxed_in": "r²SCAN+rVV10", "starting_structure": "a calculated one from the Alexandria database"}, "ground_state": {"method": "r²SCAN+rVV10", "program": "dft", "energy_above_hull_meV_per_atom": 83, "magnetic_order": "none"}, "notes_on_the_results": {"notes": ["The least direct gap is only 0.88 eV in r²SCAN, whose gaps are usually too narrow, so the electronic permittivity and the figures that follow from it may be too large. In our tests r²SCAN's ε∞ was 7% above measurement in GaAs, but 29% in Cu₂O, whose band edge has d states.", "The static permittivity is too unsure to count as a result. It rests on a polar vibration so soft, at 34 cm⁻¹, that a small error in the forces would change it by more than a fifth. As calculated, the static permittivity would be 774 along a, 30.4 along b and 6.32 along c, with a mean of 270. The polar vibrations' mean frequency, weighted by what each adds and taken over inverse squares, is only roughly 34 cm⁻¹.", "The lowest optical vibration's kinetic energy is 60% O, 25% V and 14% Cu, and the highest one's 85% O and 14% V.", "The structure's symmetry forbids piezoelectricity.", "The remaining notes are on the crystal's structure and ground state.", "Learned potentials relaxed some other structures of this formula and put them higher, and DFT didn't calculate them, so one may still be lower.", "In r²SCAN+rVV10, a gap as narrow as this crystal's is often half the real one, or less."]}, "run_times": {"this_property": ["r²SCAN+rVV10 finite-difference Γ-point phonons with their ground state, 2 runs (12 atoms): 79 s (192 k-points) and 4.7 min (9×9×9 k-mesh) on 16 vCPUs (AMD EPYC).", "r²SCAN DFPT permittivity and Born charges with their ground state (12 atoms, 192 k-points, further k-points of its own for the field's response): 22 s on 16 vCPUs (AMD EPYC).", "Together these used 1.7 vCPU-hours."]}}